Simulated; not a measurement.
{"title": "On amorphous HfOF₂, Al(CH₃)₃ hands one CH₃ to one Hf atom, and leaves with one of the surface's halogen atoms", "sort": "barrier of a ligand exchange", "process": "A model of a step in thermal atomic layer etching. Materials and reagents are varied systematically, so this pair needn't be a known or workable etch.", "equation": "F* + Al(CH₃)₃ → CH₃* + AlF(CH₃)₂", "notation": "A star marks what is bound to the surface. Each gas is the one written molecule, though some would condense or form dimers, as those of Al and Ga do strongly.", "surface": "amorphous HfOF₂. The reacting atom is one of the top Hf atoms, chosen for its bonds to F. It starts with 6 F as neighbours, of which 1 F is terminal. Only paths that hand the ligand to that atom were searched. A deeper search found a form 0.24 eV lower in r²SCAN+rVV10, from which no path was sought.", "series": [{"series": "On fluorides and fluorinated surfaces, Al(CH₃)₃ hands one CH₃ to a metal atom, and leaves with one of the surface's halogen atoms", "what_changes": "the surface", "here": "amorphous HfOF₂"}, {"series": "On amorphous HfOF₂, a reagent hands one CH₃ to one Hf atom, and leaves with one of the surface's halogen atoms", "what_changes": "the reagent", "here": "Al(CH₃)₃"}, {"series": "On amorphous HfOF₂, M(CH₃)₃ hands one CH₃ to one Hf atom, and leaves with one of the surface's halogen atoms", "what_changes": "the central atom M", "here": "Al"}, {"series": "On amorphous HfOF₂, Al(CH₃)₂L hands one L to one Hf atom, and leaves with one of the surface's halogen atoms", "what_changes": "the ligand L", "here": "CH₃"}, {"series": "On amorphous HfOF₂, AlL₃ hands one L to one Hf atom, and leaves with one of the surface's halogen atoms", "what_changes": "the ligand L", "here": "CH₃"}], "method": {"slab": "The slab is the lowest of 16 melts that were quenched within about 25 ps by the learned potential PET-MAD with D3(BJ). Both its sides were relaxed in r²SCAN+rVV10 before its lowest atoms were held. For this record DFT relaxed all but the 36 held atoms of the slab's 104 (Hf₂₆O₂₆F₅₂), in a periodic cell of 11.80 by 11.80 Å at 90° (1.39 nm²) that is 27.5 Å high.", "dft": "Plane-wave PAW DFT, with a cutoff of 570 eV (around which the plane waves fade out), the Γ point alone, Gaussian smearing of 0.02 eV and a dipole correction. Each gas is one molecule in a box, at the same cutoff. Structures were converged on r²SCAN+rVV10's own forces, to 0.03 eV/Å unless a doubt says otherwise, by our optimiser, in which a learned potential only chooses the next point. Each energy is then a single point with a search for lower electronic states, magnetic ones included. The values in HSE06-D3(BJ), rev-vdW-DF2, RPBE and ωB97M-V are such single points on r²SCAN+rVV10's structures, and not those methods' own minima or saddles. RPBE has no dispersion term, so can put a state that dispersion binds, as it does a large adsorbed molecule, far too high.", "search": "Paths were searched with the potential PET-MAD (PET-MAD-S 1.6, learned from r²SCAN without spin), with D3(BJ) added. From 45 choices of reacting atoms it relaxed 224 poses with the bonds half made, tried to climb from 44 of them to saddles, and drove the bonds from 20 other starts, and found 14 paths, repeats included. The choices were of these sorts: Al goes to a terminal F of the same Hf atom; Al goes to a bridging F of the same Hf atom; Al goes to a terminal F that isn't bonded to that Hf atom; Al goes to a bridging F that isn't bonded to that Hf atom. 2 of the lowest paths were then tried in DFT. The record gives one that runs downhill from the gas if there is one, and otherwise the lowest, preferring those without side reactions. Each saddle has a negative curvature in DFT, and was followed down on both sides. A lower path, or another reaction altogether, may exist. Any barrier between the gas and the path's start wasn't searched for in DFT. Where a path's products lie above its saddle, it was ranked mostly by their energy in the potential. The potential also searched for deeper bound states, from about 30 starts in which the ligand had already passed.", "zero_point_terms": "They are harmonic, from the vibrations of 20 atoms at and around the reacting bonds, with all the others held.", "warnings": "The optimiser's points go through the program's interface for dynamics, which can warn of a trajectory's energy whenever the search jumps to an unrelated structure. A real change of electronic state at a given structure shows against its single point, and is then listed as a doubt."}, "known_errors": ["This sort missed our check against the temperatures at which chlorosilanes begin to exchange Cl for F on fluoride powders, which tests only an order. Over 14 cases, the path's highest point over the free reagent in r²SCAN+rVV10 put 16 of 22 like pairs (73%) in the measured order, where the mark was 75% and chance gives 50%. No other reagent or sort of surface was tested. Si(CH₃)₄, which doesn't react, lay above SiCl₄ on 5 of the 5 fluorides that have both values, where the mark was 5 of 6. No single step's measured barrier was found.", "A search with twice the effort and another seed led DFT to a highest saddle or a product over 0.1 eV lower in 8 of 28 repeated cases (by up to 1.19 eV), and to another sort of outcome in 3. On bare oxides alone, it found a lower one in 4 of 7. A finer k-mesh changed 14 cases' energies by 0.003 eV on average (0.4% of their mean size), and by at most 0.01.", "Molecules and crystals passed our check of the changes between like cases, against measured or tabulated enthalpies, which include the vibrations that these energies lack. r²SCAN+rVV10's mean errors, with their shares of the enthalpies' mean size, were 0.17 eV (5%) for 19 sublimations of halides, 0.10 eV (9%) for 13 gaseous dimers and adducts, 0.31 eV (33%) for 9 gas reactions that each exchange two to four F for Cl (half of it from InF₃ alone) and 0.33 eV (35%) for 4 reactions that form gaseous acetylacetonates. In the first two groups its values mostly lie above the enthalpies. On r²SCAN+rVV10's structures the four shares were 4, 8, 50 and 52% in HSE06-D3(BJ); 11, 10, 39 and 46% in rev-vdW-DF2; 43, 42, 41 and 53% in RPBE; 4, 5, 35 and 24% in ωB97M-V.", "Energies are electronic ones, extrapolated to no smearing, with no zero-point, thermal or entropy terms and no spin–orbit coupling. They hold for this slab and coverage, and the slab's size wasn't varied for this case."], "doubts": ["An amorphous surface has many unlike sites, and this is one site of one small model.", "Some of these results are doubtful; see the notes after them."], "reacting_bonds": {"site_and_mechanism": "Al goes to a terminal F of the same Hf atom", "bonds_to_form": ["C114–Hf59", "Al105–F48"], "bonds_to_break": ["Al105–C114"], "bonds_free_to_break_or_stay": ["F48–Hf59"]}, "outcome": "One saddle was found on the path. This path's largest rise is from the path's end to the products apart. Off this path, a larger rise is the leaving molecule's desorption (with any later settling of the surface), after the exchange, from the most strongly bound state that a separate search found.", "values": [{"quantity": "barrier", "definition": "The energy of the saddle less that of the adsorbed complex. The path itself starts 0.41 eV above the latter, and no barrier between those two was calculated.", "eV": {"r²SCAN+rVV10": 0.48, "HSE06-D3(BJ)": 0.6, "rev-vdW-DF2": 0.5, "RPBE": 0.33, "ωB97M-V": 0.5}, "agreement": "The slab's 4 methods with dispersion span 0.12 eV, or 25% of r²SCAN+rVV10's value.", "zero_point_term_to_add_eV": {"r²SCAN+rVV10": -0.01}}, {"quantity": "saddle's energy from the gas", "definition": "The energy of the saddle less that of the reactants apart. It's negative where the saddle lies below the gas's level.", "eV": {"r²SCAN+rVV10": -0.98, "HSE06-D3(BJ)": -0.87, "rev-vdW-DF2": -0.63, "RPBE": 0.36, "ωB97M-V": -0.98}, "agreement": "The slab's 4 methods with dispersion agree on the sign, and span 0.35 eV, or 36% of r²SCAN+rVV10's value. RPBE, without dispersion, has the opposite sign to r²SCAN+rVV10.", "zero_point_term_to_add_eV": {"r²SCAN+rVV10": 0.08}}, {"quantity": "reverse barrier", "definition": "The energy of the saddle less that of the path's end.", "eV": {"r²SCAN+rVV10": 0.83, "HSE06-D3(BJ)": 0.88, "rev-vdW-DF2": 0.85, "RPBE": 1.0, "ωB97M-V": 0.83}, "agreement": "The slab's 4 methods with dispersion span 0.05 eV, or 6% of r²SCAN+rVV10's value.", "zero_point_term_to_add_eV": {"r²SCAN+rVV10": 0.01}}, {"quantity": "largest rise", "definition": "Each method's own largest rise from one state to a later one, between the reactants and the products, among the path's states that it calculated. In r²SCAN+rVV10 it's from the path's end to the products apart.", "eV": {"r²SCAN+rVV10": 2.04, "HSE06-D3(BJ)": 1.97, "rev-vdW-DF2": 1.73, "RPBE": 0.98, "ωB97M-V": 2.0}, "agreement": "The slab's 4 methods with dispersion span 0.31 eV, or 15% of r²SCAN+rVV10's value.", "zero_point_term_to_add_eV": {"r²SCAN+rVV10": -0.08}}, {"quantity": "adsorption energy", "definition": "The energy of the adsorbed complex less that of the reactants apart. It's negative where the gas binds. That state is a chemically bound adduct, with Al105–F42 formed. Only places near the reacting sites were searched.", "eV": {"r²SCAN+rVV10": -1.47, "HSE06-D3(BJ)": -1.46, "rev-vdW-DF2": -1.13, "RPBE": 0.03, "ωB97M-V": -1.47}, "agreement": "The slab's 4 methods with dispersion agree on the sign, and span 0.34 eV, or 23% of r²SCAN+rVV10's value.", "zero_point_term_to_add_eV": {"r²SCAN+rVV10": 0.09}}, {"quantity": "reaction energy", "definition": "The energy of the products apart less that of the reactants apart. It's negative where the step releases energy. The surface after was relaxed from this path's end, and may not be in its lowest form.", "eV": {"r²SCAN+rVV10": 0.23, "HSE06-D3(BJ)": 0.22, "rev-vdW-DF2": 0.24, "RPBE": 0.33, "ωB97M-V": 0.19}, "agreement": "The slab's 4 methods with dispersion agree on the sign, and span 0.05 eV, or 22% of r²SCAN+rVV10's value. RPBE, without dispersion, has the same sign as r²SCAN+rVV10.", "zero_point_term_to_add_eV": {"r²SCAN+rVV10": -0.01}}, {"quantity": "reaction energy before anything leaves", "definition": "The energy of the path's end less that of the reactants apart.", "eV": {"r²SCAN+rVV10": -1.81, "HSE06-D3(BJ)": -1.75, "rev-vdW-DF2": -1.48, "RPBE": -0.65, "ωB97M-V": -1.81}, "agreement": "The slab's 4 methods with dispersion agree on the sign, and span 0.33 eV, or 18% of r²SCAN+rVV10's value. RPBE, without dispersion, has the same sign as r²SCAN+rVV10.", "zero_point_term_to_add_eV": {"r²SCAN+rVV10": 0.07}}, {"quantity": "desorption energy of what leaves", "definition": "The energy of the products apart less that of the path's end. It includes the surface's relaxation afterwards, and no barrier to it was searched for.", "eV": {"r²SCAN+rVV10": 2.04, "HSE06-D3(BJ)": 1.97, "rev-vdW-DF2": 1.73, "RPBE": 0.98, "ωB97M-V": 2.0}, "agreement": "The slab's 4 methods with dispersion agree on the sign, and span 0.31 eV, or 15% of r²SCAN+rVV10's value. RPBE, without dispersion, has the same sign as r²SCAN+rVV10.", "zero_point_term_to_add_eV": {"r²SCAN+rVV10": -0.08}}, {"quantity": "reaction energy once the surface has settled", "definition": "The same equation's energy, with the surface after in the lowest form that a separate search found for the ligand on that atom. It was relaxed by DFT, at a cutoff of 570 eV throughout, and no path to it was calculated. This record's doubts don't cover that form. It counts from the lower form of the starting surface, and not from the path's own. Any moves count from a rebuilt surface, 0.24 eV below the prepared one in r²SCAN+rVV10, in which the Hf atom has moved 2.1 Å and has 6 F and 1 O as neighbours. r²SCAN+rVV10 chose those forms, and in RPBE the path's own starting surface is lower, and in RPBE the path's own product is lower.", "eV": {"r²SCAN+rVV10": 0.26, "rev-vdW-DF2": 0.27, "RPBE": 0.35, "HSE06-D3(BJ)": 0.25, "ωB97M-V": 0.24}, "agreement": "The slab's 4 methods with dispersion agree on the sign, and span 0.03 eV, or 12% of r²SCAN+rVV10's value. RPBE, without dispersion, has the same sign as r²SCAN+rVV10."}, {"quantity": "energy of the deepest bound state that a separate search found", "definition": "From the reactants apart. The potential proposed it, and DFT relaxed it. The way into it wasn't calculated. In it the exchange is done, and the molecule that is to leave is still adsorbed. It has the bonds F17–Al105 1.84, F48–Hf53 2.11, F48–Al105 1.82, Hf59–C114 2.17, Al105–C106 1.94 and Al105–C110 1.93 Å.", "eV": {"r²SCAN+rVV10": -2.16, "HSE06-D3(BJ)": -2.07, "rev-vdW-DF2": -1.72, "RPBE": -0.7, "ωB97M-V": -2.19}, "agreement": "The slab's 4 methods with dispersion agree on the sign, and span 0.47 eV, or 22% of r²SCAN+rVV10's value. RPBE, without dispersion, has the same sign as r²SCAN+rVV10."}, {"quantity": "rise from that state", "definition": "The energy of the leaving gas and the surface after the step, less that state's. It is the leaving molecule's desorption (with any later settling of the surface), after the exchange, from the most strongly bound state that a separate search found. It matters only if the molecule reaches that state. The other values count from the path's own states.", "eV": {"r²SCAN+rVV10": 2.39, "HSE06-D3(BJ)": 2.29, "rev-vdW-DF2": 1.96, "RPBE": 1.03, "ωB97M-V": 2.38}, "agreement": "The slab's 4 methods with dispersion span 0.43 eV, or 18% of r²SCAN+rVV10's value."}], "rate_constants": {"about": "log₁₀ of rates in s⁻¹ over one saddle at one site, by harmonic transition-state theory. Each takes its method's energies, and r²SCAN+rVV10's quantum vibrations of the atoms that the zero-point terms cover, with those under 50 cm⁻¹ raised to that. The spread is that of the methods with dispersion. It isn't the whole error, since tunnelling, other paths, anharmonic motion and the other atoms' entropy are left out. None is given where a barrier is too low for the theory, or from a molecule that the method binds by under 3kT. They haven't been checked against measurements, and aren't rates of growth or etching.", "tables": [{"of": "From the gas over the saddle. It's for a free site and an ideal gas at 1 Torr, and holds while adsorbed molecules mostly desorb again. None is given where they would mostly fill the site. The products lie above this saddle, so the whole step can be far slower.", "rates": [{"celsius": 250, "log10_per_second": {"r²SCAN+rVV10": null, "HSE06-D3(BJ)": null, "rev-vdW-DF2": 3.9, "RPBE": -5.6, "ωB97M-V": null}}, {"celsius": 350, "log10_per_second": {"r²SCAN+rVV10": null, "HSE06-D3(BJ)": null, "rev-vdW-DF2": 3.1, "RPBE": -4.9, "ωB97M-V": null}}]}, {"of": "From the adsorbed complex over the saddle. The molecule can desorb instead, so this doesn't rank gases by how readily they react. The products lie above this saddle, so the whole step can be far slower.", "rates": [{"celsius": 150, "log10_per_second": {"r²SCAN+rVV10": 6.7, "HSE06-D3(BJ)": 5.3, "rev-vdW-DF2": 6.4, "RPBE": null, "ωB97M-V": 6.5}, "spread_in_decades": 1.4}, {"celsius": 250, "log10_per_second": {"r²SCAN+rVV10": 7.8, "HSE06-D3(BJ)": 6.7, "rev-vdW-DF2": 7.6, "RPBE": null, "ωB97M-V": 7.6}, "spread_in_decades": 1.1}, {"celsius": 350, "log10_per_second": {"r²SCAN+rVV10": 8.5, "HSE06-D3(BJ)": 7.6, "rev-vdW-DF2": 8.3, "RPBE": null, "ωB97M-V": 8.4}, "spread_in_decades": 0.9}]}, {"of": "Backwards from the path's end over the saddle. The molecule can desorb instead, so this doesn't rank gases by how readily they react.", "rates": [{"celsius": 150, "log10_per_second": {"r²SCAN+rVV10": 2.2, "HSE06-D3(BJ)": 1.5, "rev-vdW-DF2": 1.8, "RPBE": 0.0, "ωB97M-V": 2.1}, "spread_in_decades": 0.7}, {"celsius": 250, "log10_per_second": {"r²SCAN+rVV10": 4.0, "HSE06-D3(BJ)": 3.5, "rev-vdW-DF2": 3.8, "RPBE": 2.3, "ωB97M-V": 4.0}, "spread_in_decades": 0.5}, {"celsius": 350, "log10_per_second": {"r²SCAN+rVV10": 5.3, "HSE06-D3(BJ)": 4.8, "rev-vdW-DF2": 5.1, "RPBE": 3.9, "ωB97M-V": 5.3}, "spread_in_decades": 0.5}]}]}, "notes": ["Where two minima follow each other on the path, the saddle between them wasn't located. They can differ in conformation or in bonding.", "The bond Al105–F48 is already made at the path's start, so the reagent is chemically bound there, and any barrier to that bond's forming is unknown."], "states": {"about": "All of these are r²SCAN+rVV10's, unless a key names another method. An atom's number is its place in the cell, and a bonded neighbour is any atom within about 1.3 times the sum of the covalent radii, which at a saddle can be a mere contact. Energies count from the surface before the step, with any arriving gas far away. An imaginary wavenumber is from DFT's curvature along a direction that the optimiser's model gave, so its size is a lower limit. Stiff vibrations are the harmonic ones above 1300 cm⁻¹, of the atoms around the reacting bonds alone. A slab's gap and edges are those of the whole thin slab at its k-points, surface states and underside included, so they aren't the material's own. Where a molecule has no bound empty level, its LUMO is a state of its box. The dipole is the whole cell's, and is positive where its positive end is on top.", "in_order": [{"state": "the surface before the step", "is": "a minimum", "lengths_Å": {"F48–Hf59": 1.87}, "bonded_neighbours_Å": {"F48": "Hf59 1.87", "Hf59": "F48 1.87, F14 2.01, F25 2.02, F28 2.05, F40 2.07, F46 2.12"}, "bader_charges_e": {"F48": -0.66, "Hf59": 2.9}, "gap_eV": {"r²SCAN+rVV10": 5.26, "HSE06-D3(BJ)": 6.54}, "band_edges_from_the_vacuum_eV": {"r²SCAN+rVV10": {"highest_filled": -8.98, "lowest_empty": -3.72}, "HSE06-D3(BJ)": {"highest_filled": -9.8, "lowest_empty": -3.26}}, "dipole_e_Å": -0.28}, {"state": "the arriving gas", "is": "a molecule of AlC₃H₉", "lengths_Å": {"Al105–C114": 1.95}, "bonded_neighbours_Å": {"Al105": "C106 1.95, C110 1.95, C114 1.95", "C114": "H117 1.09, H115 1.09, H116 1.10, Al105 1.95"}, "bader_charges_e": {"Al105": 2.35, "C114": -0.75}, "homo_lumo_gap_eV": {"r²SCAN+rVV10": 5.76, "HSE06-D3(BJ)": 6.42}}, {"state": "the adsorbed complex", "is": "a minimum off the path, the lowest that was found with the gas whole, which may lie at another site", "energy_eV": -1.47, "lengths_Å": {"Al105–C114": 2.08, "Al105–F42": 1.91, "C114–Hf53": 2.7}, "bonded_neighbours_Å": {"F42": "Al105 1.91, Hf60 2.05", "Hf53": "F13 1.93, O90 2.02, O104 2.04, O89 2.06, O103 2.17, C114 2.70", "Al105": "F42 1.91, C110 1.95, C106 1.96, C114 2.08", "C114": "H117 1.09, H115 1.09, H116 1.09, Al105 2.08, Hf53 2.70"}, "bader_charges_e": {"F42": -0.83, "Hf53": 2.72, "Al105": 2.41, "C114": -0.73, "sum over the atoms from the gas": 0.14}, "gap_eV": {"r²SCAN+rVV10": 2.83, "HSE06-D3(BJ)": 3.92}, "dipole_e_Å": -0.27, "other_bonds_since_the_reactants": "F42–Al105 and Hf53–C114 formed"}, {"state": "the path's start", "is": "a minimum", "energy_eV": -1.06, "lengths_Å": {"C114–Hf59": 2.39, "Al105–F48": 1.81, "Al105–C114": 2.17, "F48–Hf59": 2.06}}, {"state": "intermediate 1", "is": "a minimum", "energy_eV": -1.07, "lengths_Å": {"C114–Hf59": 2.39, "Al105–F48": 1.81, "Al105–C114": 2.16, "F48–Hf59": 2.06}}, {"state": "the saddle", "is": "a saddle", "energy_eV": -0.98, "lengths_Å": {"C114–Hf59": 2.28, "Al105–F48": 1.78, "Al105–C114": 2.35, "F48–Hf59": 2.1}, "angles_deg": {"Al105–C114–Hf59": 85, "F48–Hf59–C114": 81, "C114–Al105–F48": 86, "Hf59–F48–Al105": 108}, "imaginary_wavenumber_per_cm": 31, "bonded_neighbours_Å": {"F48": "Al105 1.78, Hf59 2.10", "Hf59": "F14 2.06, F25 2.08, F46 2.09, F48 2.10, F28 2.11, F40 2.13, C114 2.28", "Al105": "F48 1.78, C106 1.93, C110 1.94, C114 2.35", "C114": "H116 1.09, H115 1.10, H117 1.11, Hf59 2.28, Al105 2.35"}, "bader_charges_e": {"F48": -0.84, "Hf59": 2.84, "Al105": 2.42, "C114": -0.72}, "gap_eV": {"r²SCAN+rVV10": 3.87, "HSE06-D3(BJ)": 4.98}, "dipole_e_Å": 0.29}, {"state": "the path's end", "is": "a minimum", "energy_eV": -1.81, "lengths_Å": {"C114–Hf59": 2.18, "Al105–F48": 1.79, "Al105–C114": 4.08, "F48–Hf59": 2.1}, "bonded_neighbours_Å": {"F48": "Al105 1.79, Hf59 2.10", "Hf59": "F14 2.08, F25 2.08, F48 2.10, F28 2.12, F40 2.18, F46 2.21, C114 2.18", "Al105": "F48 1.79, F13 1.85, C110 1.93, C106 1.93", "C114": "H117 1.09, H116 1.10, H115 1.10, Hf59 2.18"}, "bader_charges_e": {"F48": -0.85, "Hf59": 2.77, "Al105": 2.47, "C114": -0.49}, "gap_eV": {"r²SCAN+rVV10": 3.88, "HSE06-D3(BJ)": 5.0}, "dipole_e_Å": 0.11, "other_bonds_since_the_reactants": "F13–Al105 formed"}, {"state": "the surface after the step", "is": "a minimum", "lengths_Å": {"C114–Hf59": 2.16}, "stiff_vibrations_per_cm": [1402, 1410, 2992, 3057, 3096], "bonded_neighbours_Å": {"Hf59": "F14 2.01, F25 2.03, F28 2.05, F40 2.08, F46 2.19, C114 2.16", "C114": "H116 1.09, H115 1.10, H117 1.10, Hf59 2.16"}, "bader_charges_e": {"Hf59": 2.77, "C114": -0.56}, "gap_eV": {"r²SCAN+rVV10": 4.39, "HSE06-D3(BJ)": 5.54}, "band_edges_from_the_vacuum_eV": {"r²SCAN+rVV10": {"highest_filled": -7.8, "lowest_empty": -3.41}, "HSE06-D3(BJ)": {"highest_filled": -8.48, "lowest_empty": -2.94}}, "dipole_e_Å": -0.03}, {"state": "the leaving gas", "is": "a molecule of AlC₂H₆F", "lengths_Å": {"Al105–F48": 1.66}, "bonded_neighbours_Å": {"F48": "Al105 1.66", "Al105": "F48 1.66, C106 1.94, C110 1.94"}, "bader_charges_e": {"F48": -0.89, "Al105": 2.41}, "homo_lumo_gap_eV": {"r²SCAN+rVV10": 6.16, "HSE06-D3(BJ)": 6.68}}]}, "structures": {"about": "Positions in Å of the reacting groups and the atoms that hold them, with the vacuum along +z. The minima and saddles are r²SCAN+rVV10's. The slab is periodic in its plane, so two bonded atoms may be printed a cell apart.", "the path's start": "F13 -8.04 10.26 16.19; F14 -1.89 12.44 15.23; F25 -4.32 9.39 15.67; F28 -4.58 12.74 15.04; F40 -1.79 9.96 16.13; F46 -3.08 10.42 13.94; F48 -5.12 11.32 17.03; Hf59 -3.43 11.23 15.86; Al105 -4.63 12.39 18.41; C106 -5.09 11.51 20.07; H107 -6.17 11.51 20.23; H108 -4.76 10.47 20.10; H109 -4.64 12.01 20.93; C110 -4.93 14.24 17.89; H111 -4.81 14.92 18.74; H112 -4.26 14.60 17.11; H113 -5.95 14.38 17.52; C114 -2.56 11.85 18.00; H115 -2.60 12.55 18.86; H116 -2.30 10.89 18.45; H117 -1.67 12.24 17.50", "the saddle": "F13 -8.03 10.24 16.25; F14 -1.89 12.48 15.29; F25 -4.18 9.30 15.61; F28 -4.46 13.05 15.06; F40 -1.79 10.09 16.09; F46 -3.08 10.40 13.82; F48 -5.57 11.21 16.05; Hf59 -3.51 11.27 15.67; Al105 -5.79 11.23 17.82; C106 -5.93 9.47 18.61; H107 -6.97 9.15 18.65; H108 -5.38 8.72 18.05; H109 -5.55 9.45 19.64; C110 -6.60 12.92 18.31; H111 -6.62 13.08 19.39; H112 -6.07 13.77 17.86; H113 -7.63 12.96 17.96; C114 -3.46 11.52 17.94; H115 -4.00 12.07 18.73; H116 -3.03 10.63 18.40; H117 -2.62 12.22 17.78", "the path's end": "F13 -7.78 10.24 16.29; F14 -1.89 12.44 15.23; F25 -4.31 9.37 15.66; F28 -4.58 12.91 15.06; F40 -1.78 9.95 16.08; F46 -3.03 10.35 13.90; F48 -5.38 11.32 16.77; Hf59 -3.49 11.28 15.85; Al105 -6.90 11.09 17.68; C106 -6.58 9.72 19.00; H107 -7.51 9.33 19.43; H108 -6.04 8.86 18.59; H109 -5.99 10.09 19.84; C110 -7.79 12.80 17.84; H111 -7.30 13.46 18.56; H112 -7.81 13.34 16.88; H113 -8.83 12.68 18.17; C114 -2.88 11.75 17.88; H115 -3.35 12.70 18.17; H116 -3.25 10.98 18.57; H117 -1.80 11.84 18.03", "the deeper bound state": "F14 9.99 0.81 15.32; F17 3.33 -5.86 16.39; F25 7.40 -2.21 15.63; F28 7.17 0.87 15.12; F40 10.17 -1.72 16.11; F46 8.86 -1.57 13.85; F48 4.44 -3.43 16.46; Hf53 3.69 -2.65 14.64; Hf59 8.56 -0.53 15.73; Al105 4.10 -4.77 17.65; C106 2.66 -4.24 18.82; H107 1.67 -4.47 18.43; H108 2.74 -4.77 19.78; H109 2.66 -3.17 19.06; C110 5.81 -5.49 18.20; H111 6.25 -4.85 18.98; H112 5.70 -6.49 18.64; H113 6.54 -5.57 17.39; C114 8.16 -0.32 17.85; H115 8.35 -1.23 18.43; H116 8.78 0.47 18.27; H117 7.11 -0.03 18.03"}, "notes_on_the_results": {"doubts": ["The path's start lies 0.41 eV above the adsorbed complex. No path up to it was converged, so a higher saddle may lie there.", "In the adsorbed complex, from which the barrier counts, the gas is bonded to F42 and Hf53 and not to the reacting site. In r²SCAN+rVV10 0.41 eV of that value is its move from there to the path's start."]}, "run_times": ["search for a molecule's low forms with the learned potential OrbMol-v2, 2 runs (10 to 13 atoms): 18 s each on 8 vCPUs (AMD EPYC).", "search for the step's paths with the learned potential PET-MAD and D3(BJ) (117 atoms): 6,938 s on 16 vCPUs (AMD EPYC).", "r²SCAN+rVV10 relaxation, with the learned potential PET-MAD choosing the steps, 15 runs (104 to 117 atoms): 48 to 316 s each on 16 vCPUs (AMD EPYC, AMD EPYC 9755, Intel Xeon, Intel Xeon 6975P-C).", "r²SCAN+rVV10 single point, with a search for lower electronic states, 19 runs (104 to 117 atoms): 94 to 347 s each on 16 vCPUs (AMD EPYC, AMD EPYC 9755, Intel Xeon, Intel Xeon 6975P-C).", "r²SCAN+rVV10 relaxation of a molecule in the DFT code, with the learned potential PET-MAD choosing the steps, 3 runs (10 to 13 atoms): 21 to 46 s each on 8 vCPUs (AMD EPYC).", "r²SCAN+rVV10 single point of a molecule in the DFT code, with a search for lower electronic states, 5 runs (10 to 13 atoms): 26 to 50 s each on 8 vCPUs (AMD EPYC, AMD EPYC 9755).", "r²SCAN+rVV10 search for saddles and their ends in the DFT code, with the learned potential PET-MAD choosing the steps (117 atoms): 2,404 s on 16 vCPUs (AMD EPYC).", "rev-vdW-DF2 single point of a molecule in the DFT code, with a search for lower electronic states, 4 runs (10 to 13 atoms): 19 to 33 s each on 8 vCPUs (AMD EPYC).", "RPBE single point of a molecule in the DFT code, with a search for lower electronic states, 4 runs (10 to 13 atoms): 11 to 20 s each on 8 vCPUs (AMD EPYC, Intel Xeon).", "HSE06-D3(BJ) single point of a molecule in the DFT code, with a search for lower electronic states, 4 runs (10 to 13 atoms): 25 to 46 s each on 8 vCPUs (AMD EPYC, AMD EPYC 9755).", "ωB97M-V single point of a molecule in the DFT code, with a search for lower electronic states, 2 runs (10 to 13 atoms): 73 to 118 s each on 8 vCPUs (AMD EPYC).", "rev-vdW-DF2 single point, with a search for lower electronic states, 4 runs (104 to 117 atoms): 120 to 167 s each on 16 vCPUs (AMD EPYC 9755, Intel Xeon).", "RPBE single point, with a search for lower electronic states, 4 runs (104 to 117 atoms): 43 to 126 s each on 16 vCPUs (AMD EPYC, AMD EPYC 9755).", "HSE06-D3(BJ) single point, with a search for lower electronic states (104 atoms): 17 s on one H200.", "ωB97M-V single point, with a search for lower electronic states (104 atoms): 42 s on one H200.", "rev-vdW-DF2 single points on 4 structures in the DFT code, with a search for lower electronic states (117 atoms): 358 s on 16 vCPUs (Intel Xeon).", "RPBE single points on 4 structures in the DFT code, with a search for lower electronic states (117 atoms): 247 s on 16 vCPUs (AMD EPYC).", "HSE06-D3(BJ) single points on 4 structures in the DFT code, with a search for lower electronic states (117 atoms): 86 s on one H100.", "ωB97M-V single points on 4 structures in the DFT code, with a search for lower electronic states (117 atoms): 229 s on one H100.", "r²SCAN+rVV10 force constants by finite differences in the DFT code, 5 runs (104 to 117 atoms): 546 to 2,570 s each on 16 vCPUs (AMD EPYC, AMD EPYC 9755, Intel Xeon).", "r²SCAN+rVV10 force constants by finite differences in the DFT code, 2 runs (10 to 13 atoms): 230 to 507 s each on 8 vCPUs (AMD EPYC).", "search for bound states with the learned potential PET-MAD and D3(BJ) (117 atoms): 303 s on 16 vCPUs (AMD EPYC).", "HSE06-D3(BJ) single point, with a search for lower electronic states, 3 runs (104 to 117 atoms): 24 to 27 s each on one H100.", "ωB97M-V single point, with a search for lower electronic states, 3 runs (104 to 117 atoms): 55 to 65 s each on one H100.", "search for low forms with the learned potential PET-MAD and D3(BJ), 3 runs (99 to 107 atoms): 1,295 to 4,129 s each on 16 vCPUs (AMD EPYC, Intel Xeon).", "search for low forms with the learned potential PET-MAD and D3(BJ) (104 atoms): 1,740 s on 32 vCPUs (AMD EPYC).", "r²SCAN+rVV10 relaxation of a molecule in the DFT code, with the learned potential OrbMol-v2 choosing the steps, 2 runs (10 to 13 atoms): 20 to 28 s each on 16 vCPUs (AMD EPYC).", "a run of the DFT code that needed more memory, 2 runs (10 to 13 atoms): 31 to 49 s each on 8 vCPUs (AMD EPYC).", "ωB97M-V single point of a molecule in the DFT code, with a search for lower electronic states, 2 runs (10 to 13 atoms): 19 s each on one H200."]}